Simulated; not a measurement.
{"formula": "BaSr2Au", "space_group": "R-3m", "property": "plasma frequency and Fermi velocity", "method": {"name": "r²SCAN", "program": "The DFT code and BoltzTraP2 26.3.1", "known_error": "In our tests on 28 metals, its plasma frequencies missed the measured ones by 13% in the median and were mostly too high, most of all in the magnets Fe and FeSn, at 1.7 and 2.6 times the measured."}, "notes": ["BoltzTraP2 interpolated the bands from 3136 irreducible k-points. The sums over the Fermi surface are at 300 K, without spin–orbit coupling. The plasma frequency is Drude's, unscreened. All electrons are taken to have one mean free path λ, which isn't calculated. Correlations that make electrons heavier are left out.", "These are the figures of the magnetic order that is given, and can change much with that order.", "The remaining notes are on the crystal's structure and ground state.", "r²SCAN can give a metal moments that are too large, or that the real one lacks, and can choose the wrong order."], "values": {"plasma_frequency_eV": 1.13, "rms_fermi_velocity_1e5_m_per_s": 2.6, "resistivity_times_mean_free_path_1e-16_ohm_m2": 112, "lowest_plasma_frequency_eV": 0.4, "highest_plasma_frequency_eV": 1.36, "resistivity_times_mean_free_path_along_best_axis_1e-16_ohm_m2": 79.8, "resistivity_times_mean_free_path_along_worst_axis_1e-16_ohm_m2": 560}, "structure": {"cell": {"a": 4.522, "c": 33.134}, "sites": [["Ba", "3a", 0, 0, 0], ["Sr", "6c", 0, 0, 0.2185], ["Au", "3b", 0, 0, 0.5]], "relaxed_in": "r²SCAN", "starting_structure": "a calculated one from the Alexandria database"}, "ground_state": {"method": "r²SCAN", "program": "dft", "energy_above_hull_meV_per_atom": 42, "magnetic_order": "antiferromagnetic"}, "notes_on_the_results": {"notes": ["The plasma frequency is 1.36 eV in the ab plane and 0.40 along c, with a root mean square of 1.13. On their own k-mesh, these sums have 0.35 states per eV and atom at the Fermi level.", "The resistivity times λ is 79.8 × 10⁻¹⁶ Ω m² in the ab plane and 560 along c, with a harmonic mean of 112.", "The remaining notes are on the crystal's structure and ground state.", "Another structure of this formula, one from Alexandria in space group Cmcm, lies 9 meV per atom below the crystal."]}, "run_times": {"this_property": ["r²SCAN single point with band energies, 15 runs (8 atoms, 242 k-points, spin-polarised): from 42 s (bands at 28 k-points) to 2.9 min (bands at 784 k-points) on 16 vCPUs, summing to 24 min.", "BoltzTraP2, band interpolation and Boltzmann transport, 6 runs (8 atoms): from 3 s (14 bands, 28 irreducible k-points) to 73 s (20 bands, 3,136 irreducible k-points) on 4 vCPUs (AMD EPYC), summing to 98 s.", "Together these used 6.6 vCPU-hours."]}}